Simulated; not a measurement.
{"formula": "Ba2YInO5", "space_group": "Cmc2_1", "property": "electric field gradients and quadrupole couplings", "method": {"name": "r²SCAN", "program": "dft", "known_error": "In our tests on 74 crystals, 83 quadrupole couplings of various elements lay typically 10% from the measured ones, and within 25% four times in five, though small ones can be far off."}, "notes": ["The gradients are for atoms at rest. Vzz is the tensor's principal value of largest size. A coupling is the size of eQVzz/h, for the isotope's tabulated quadrupole moment Q (Stone, IAEA, INDC(NDS)-0833, 2021). A site's number counts its element's sites in the structure's order.", "Spin–orbit coupling is left out, which can move the gradients at and beside In. In our tests it moved some heavy elements' by next to nothing, and Bi's in Bi₂Se₃ by over half.", "The remaining notes are on the crystal's structure and ground state.", "The gap in r²SCAN is typically 20 to 30% too narrow, by our tests."], "caution": "Some of these results are doubtful; see the notes after them.", "values": {"sites": {"Ba1": {"Vzz_1e21_V_per_m2": -18.6, "asymmetry": 0.4, "isotope": "137Ba", "quadrupole_coupling_size_MHz": 106, "highest_NQR_line_MHz": 54.3}, "Ba2": {"Vzz_1e21_V_per_m2": -6.5, "asymmetry": 0.56, "isotope": "137Ba", "quadrupole_coupling_size_MHz": 37.1, "highest_NQR_line_MHz": 19.5}, "Y": {"Vzz_1e21_V_per_m2": 8.56, "asymmetry": 0.61}, "In": {"Vzz_1e21_V_per_m2": 6.52, "asymmetry": 0.76, "Vzz_axis": "towards a neighbouring O", "isotope": "115In", "quadrupole_coupling_size_MHz": 122, "highest_NQR_line_MHz": 19.3}, "O1": {"Vzz_1e21_V_per_m2": -6.02, "asymmetry": 0.94, "isotope": "17O", "quadrupole_coupling_size_MHz": 3.73, "highest_NQR_line_MHz": 0.996}, "O2": {"Vzz_1e21_V_per_m2": 1.64, "asymmetry": 0.05, "isotope": "17O", "quadrupole_coupling_size_MHz": 1.01, "highest_NQR_line_MHz": 0.304}, "O3": {"Vzz_1e21_V_per_m2": 3.02, "asymmetry": 0.53, "isotope": "17O", "quadrupole_coupling_size_MHz": 1.87, "highest_NQR_line_MHz": 0.534}, "O4": {"Vzz_1e21_V_per_m2": 3.4, "asymmetry": 0.48, "isotope": "17O", "quadrupole_coupling_size_MHz": 2.1, "highest_NQR_line_MHz": 0.606}, "O5": {"Vzz_1e21_V_per_m2": 7.35, "asymmetry": 0.2, "isotope": "17O", "quadrupole_coupling_size_MHz": 4.55, "highest_NQR_line_MHz": 1.36}}}, "structure": {"cell": {"a": 3.579, "b": 14.394, "c": 11.633}, "sites": [["Ba", "4a", 0, 0.1033, 0], ["Ba", "4a", 0, 0.1434, 0.3968], ["Y", "4a", 0, 0.2171, 0.6766], ["In", "4a", 0, 0.4766, 0.2319], ["O", "4a", 0, 0.055, 0.6467], ["O", "4a", 0, 0.2782, 0.0497], ["O", "4a", 0, 0.3186, 0.2963], ["O", "4a", 0, 0.3722, 0.6927], ["O", "4a", 0, 0.4912, 0.9044]], "relaxed_in": "r²SCAN", "starting_structure": "a calculated one from the Alexandria database"}, "ground_state": {"method": "r²SCAN", "program": "dft", "energy_above_hull_meV_per_atom": 41, "magnetic_order": "none"}, "notes_on_the_results": {"notes": ["By Löwdin's projections, In's p orbital along the axis of Vzz holds 0.42 electrons, and the two across it 0.41 each on average. These counts move charge from anions to cations, so they compare only between sites with like neighbours, and to about 0.03 electron. In our tests an imbalance of under 0.2 electron followed the gradient poorly.", "Where the asymmetry is near 1, Vzz's sign and axis say little."]}, "run_times": {"this_property": ["r²SCAN single point with electric field gradients (18 atoms, 180 k-points): 44 s on 4 vCPUs (AMD EPYC).", "r²SCAN single point (18 atoms, 180 k-points): 54 s on 4 vCPUs (AMD EPYC).", "Together these used 6.5 vCPU-minutes."]}}